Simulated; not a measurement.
{"formula": "CH10AlFN2O6P2", "space_group": "Cmcm", "property": "point defect", "of": {"defect": "O on N's site"}, "method": {"name": "r²SCAN+rVV10 supercell at one k-point, searched from several starting structures in PBEsol, corrected for its size, and set against HSE06's band edges", "program": "VASP 6.6.1, with our DFT code for the band edges and the permittivity, and pydefect 0.10.1 for the correction"}, "notes": ["Charges from +1 to −1 were calculated, in a supercell of 92 atoms whose images lie 9.1 Å apart. There, at one mean-value k-point, away from Γ, VASP relaxed ten defect structures with PBEsol, and then, with r²SCAN+rVV10, the best at each charge that the defect held. A relaxation stops, often at its first step in the second functional, once it is predicted to gain under 4 meV more in the first or 8 meV in the second, and that gain is counted. One that runs out of steps may have up to 50 meV left. The size correction (after Kumagai and Oba) uses a static permittivity of 4.6 to 5.6 by axis.", "Only the nearest neighbours are listed, so longer bonds may be left out.", "The remaining notes are on the crystal's structure and ground state.", "The gap in r²SCAN+rVV10 is typically 20 to 30% too narrow, by our tests."], "caution": "Some of these results are doubtful; see the notes after them.", "values": {"stable_charges": null, "transition_levels": null, "formation_energy_with_fermi_level_at_valence_band_top_eV": null, "formation_energy_with_fermi_level_in_mid_gap_eV": null}, "structure": {"cell": {"a": 16.613, "b": 7.374, "c": 7}, "sites": [["N", "8g", 0.1782, 0.238, 0.25], ["H", "8f", 0, 0.5167, 0.6261], ["H", "8g", 0.1764, 0.3792, 0.25], ["H", "8g", 0.2373, 0.1919, 0.25], ["H", "16h", 0.1477, 0.1944, 0.1301], ["Al", "4a", 0, 0, 0], ["C", "4c", 0, 0.5726, 0.25], ["P", "8g", 0.0885, 0.7166, 0.25], ["O", "8g", 0.1652, 0.6086, 0.25], ["O", "16h", 0.0807, 0.1639, 0.5701], ["F", "4c", 0, 0.0935, 0.25]], "relaxed_in": "r²SCAN+rVV10", "starting_structure": "a measured one from the Crystallography Open Database"}, "ground_state": {"method": "r²SCAN+rVV10", "program": "our DFT code", "energy_above_hull_meV_per_atom": 0, "magnetic_order": "none"}, "notes_on_the_results": {"notes": ["The band edges are HSE06's, by our DFT code, 7.3 eV apart. Aligned by the mean electrostatic potential, HSE06's valence-band top lies 0.71 eV below r²SCAN+rVV10's, and its conduction-band bottom 0.45 eV above r²SCAN+rVV10's, whose gap is 6.17 eV with the supercell's settings. Unless it is said below, a deep level stays put while those edges move, so its depth changes by that edge's shift.", "The defect's levels aren't settled, since at a charge of −1 a run didn't finish or didn't settle.", "The study goes on without counting those runs of the defect, so none of the numbers below is settled. As the Fermi level rises through the gap, the defect's charge goes from +1 to −1. (+1/−1) lies 4.19 eV above the valence-band top and 3.14 eV below the conduction-band bottom. It takes more than one electron at once (negative U), and there the charge 0 lies 1.66 eV higher. A missing state could only deepen the donor level.", "At a charge of +1, it has 2 H at 1.00 Å, where N had 4 H at 1.04 Å (of which 2 H are now 1.48 to 1.54 Å away), and lies 0.3 Å off the site. At a charge of −1, it has 2 H at 0.97 Å, where N had 4 H at 1.04 Å (of which 2 H are now 2.34 to 3.06 Å away), and lies 1.1 Å off the site, and one H atom has moved 1.9 Å away from the defect's site.", "Formation energy, not settled: 2.00 eV with the Fermi level in mid-gap (−1.66 eV at the valence-band top and −0.62 eV at the conduction-band bottom), with chemical potentials, counted from the elements at 0 K, of −3.25 eV for O and −1.03 eV for N, in equilibrium with elemental C, N₂ gas at 1000 K and 1 bar, solid NH₄AlF₄ from the Materials Project, solid AlF₃ from the Materials Project, solid AlPO₄ from the Materials Project and solid AlP₃O₉ from the Materials Project. By these energies the crystal can't form from F₂, H₂, N₂ and O₂ at 1000 K and 1 bar (−1.09 eV for F, −0.71 eV for H, −1.03 eV for N and −1.10 eV for O), so the growth that needs the least of those gases is taken, whether or not it is the best. Under the conditions that favour it least, it costs 0.02 eV more. Where the energy is below zero, the defect would form until it had moved the Fermi level.", "At a charge of −1 at least one starting structure didn't settle, or rearranged the whole cell, and is left out. Not every starting structure settled in the search for a distortion that traps an electron at a charge of +1, so a lower state at a charge of 0 may have been missed.", "These further numbers aren't settled. At a charge of 0 the search for a trapped electron found one that is bound by 2.40 eV, but without the electron that structure didn't settle. The distortion that traps the electron costs 2.88 eV, so that its light would peak at 2.05 eV."], "on_the_method": {"known_error": "This sort of defect wasn't checked systematically, but donors' levels deeper than 0.1 eV were 0.4 eV from measured ones on average, and anion vacancies' 0.6 eV; formation energies were 0.5 eV off for Schottky and Frenkel pairs, nearly all in halides, and a like calculation of neutral oxygen vacancies was 0.8 eV off."}}, "run_times": {"this_property": ["Our DFT code, r²SCAN single point (46 atoms, 24 k-points): 11 s on 4 vCPUs (AMD EPYC).", "Our DFT code, r²SCAN single point (46 atoms, 90 k-points): 11 s on 16 vCPUs (AMD EPYC).", "Our DFT code, r²SCAN single point with band energies, 2 runs (46 atoms, 24 k-points): 8 s (bands at 18 k-points) and 11 s (bands at 33 k-points) on 16 vCPUs (AMD EPYC).", "Our DFT code, HSE06 single point with band energies (46 atoms, 3×3×3 k-mesh, bands at 2 k-points): 2.1 min on 16 vCPUs (AMD EPYC).", "Our DFT code, r²SCAN single point with band energies (46 atoms, 48 k-points, bands at 4 k-points): 8 s on 16 vCPUs (AMD EPYC).", "Our DFT code, r²SCAN DFPT Γ-point phonons, permittivity and Born charges with their ground state (46 atoms, 24 k-points, further k-points of its own for the field's response): 65 s on 16 vCPUs (AMD EPYC).", "pydefect, finite-size charge corrections, 19 runs: 2 to 4 s each on 4 vCPUs, summing to 47 s.", "Its runs, timed or not, include those on the perfect crystal, and any on an element, but not those behind its hull of competing phases."]}}